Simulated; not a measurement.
{"formula": "MgCd7Te8", "space_group": "F-43m", "property": "surface energy and band edges", "of": {"face": "(3 3 1)", "terminations": ["4 Te, with MgCd3 at 0.38 Å beneath it as cut", "4 Cd, with 4 Te at 0.37 Å beneath it as cut"]}, "method": {"name": "r²SCAN+rVV10 on a slab", "program": "dft"}, "notes": ["The cut breaks 5.4 Cd–Te (2.82 Å) and 1.1 Mg–Te (2.79 Å) bonds per nm², for the two new faces together.", "The slab's two sides differ, so its energy and stress are their means, and any pair of numbers is in the order of the terminations.", "The slab is bare and stoichiometric. A learned potential (PET-OMat) chose its cut.", "The values leave out spin–orbit coupling.", "The remaining notes are on the crystal's structure and ground state.", "The gap in r²SCAN+rVV10 is typically 20 to 30% too narrow, by our tests.", "With spin–orbit coupling a gap in r²SCAN+rVV10 is usually too narrow, so it needn't be nearer the real one than the gap without."], "caution": "Some of these results are doubtful; see the notes after them.", "values": {"mean_surface_energy_J_per_m2": null, "ionisation_energy_eV": null, "electron_affinity_eV": null}, "structure": {"cell": {"a": 13.013}, "sites": [["Mg", "4a", 0, 0, 0], ["Cd", "4b", 0.5, 0.5, 0.5], ["Cd", "24g", 0.0007, 0.25, 0.25], ["Te", "16e", 0.1236, 0.1236, 0.1236], ["Te", "16e", 0.625, 0.625, 0.625]], "relaxed_in": "r²SCAN+rVV10", "starting_structure": "an ordered model of a disordered alloy, made by putting other elements into a structure from the Materials Project or the Crystallography Open Database and relaxing it with the learned potential PET-OMat", "slab": {"atoms": 96, "thickness_A": 17.9, "surface_cell": {"a": 9.2, "b": 20.58, "gamma": 77.1}}}, "ground_state": {"method": "r²SCAN+rVV10", "program": "dft", "energy_above_hull_meV_per_atom": 1, "magnetic_order": "none"}, "notes_on_the_results": {"notes": ["As cut, the slab seems to have an electric field inside, from a polar cut or from charge that passes between its sides, and it wasn't relaxed. Another termination of this face needn't have one. Such a field tilts a slab's levels, and makes its energy depend on its thickness. So its figures are unreliable, and none is given as a value.", "The remaining notes are on the crystal's structure and ground state.", "The ground state's band edges weren't searched for again with spin–orbit coupling, so its gap with that may be too wide."], "on_the_method": {"known_error": "None applies, since it gives no value."}}, "run_times": {"this_property": ["The learned potential PET-OMat, first guess at the structure, which DFT may not use (16 atoms): 8 s on 4 vCPUs (Intel Xeon).", "The learned potential PET-OMat, screening and relaxations of candidate slabs, 4 runs (at most 128 atoms): from 54 s (1 face) to 3.6 min (7 faces) on 16 vCPUs, summing to 7.0 min.", "r²SCAN+rVV10 single point, 26 runs: from 15 s (32 atoms, 9 k-points, cell with vacuum) to 11 min (96 atoms, 20 k-points, cell with vacuum) on 16 vCPUs, summing to 67 min.", "r²SCAN+rVV10 single point, 4 runs: from 26 s (16 atoms, 36 k-points) to 63 s (16 atoms, 72 k-points) on 4 vCPUs (AMD EPYC), summing to 2.6 min.", "r²SCAN+rVV10 relaxation in a fixed cell, 10 runs (4 k-points, cell with vacuum): from 45 s (48 atoms, 4 steps) to 6.0 min (96 atoms, 7 steps) on 16 vCPUs, summing to 25 min.", "r²SCAN+rVV10 single point with band energies, 5 runs (cell with vacuum): from 48 s (48 atoms, 9 k-points, bands at 8 k-points) to 11 min (96 atoms, 6 k-points, bands at 14 k-points) on 16 vCPUs, summing to 30 min.", "r²SCAN+rVV10 single point with band energies, 2 runs (16 atoms, bands at 1 k-point): 10 s (16 k-points) and 14 s (3×3×3 k-mesh) on 4 vCPUs (AMD EPYC).", "HSE06 single point (16 atoms, 3×3×3 k-mesh): 21 s on 16 vCPUs (AMD EPYC).", "HSE06 single point, 3 runs (cell with vacuum): from 15 min (32 atoms, 4 k-points) to 43 min (48 atoms, 2 k-points) on 16 vCPUs (AMD EPYC), summing to 85 min.", "HSE06 single point (64 atoms, 4 k-points, cell with vacuum): 4.8 h on 32 vCPUs (Intel Xeon).", "HSE06 single point, out of memory (64 atoms, 4 k-points, cell with vacuum): 19 s on 16 vCPUs (AMD EPYC).", "Together these used 213 vCPU-hours.", "These runs were for 8 cuts of its faces together."]}}